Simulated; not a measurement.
{"formula": "Ca2Pd3O8", "space_group": "R-3m", "property": "dielectric response", "method": {"name": "r²SCAN perturbation theory, at 0 K", "program": "dft", "known_error": "In our tests against measurements, in r²SCAN, electronic permittivities over 5, in transition metals' compounds, were typically 16% too high (12 crystals), and static ones under 20 in those compounds were 13% off (10, mostly measured at room temperature)."}, "notes": ["In our tests on crystals that have gaps under 1.5 eV and no Pb or Bi, the electronic permittivity was up to 40% off.", "The indices and the reflectance, at normal incidence, hold well below the gap and above the vibrations, and the polarisability is by Clausius and Mossotti's relation. A single permittivity is a mean over directions, and the single index and the reflectance follow from the mean electronic permittivity. The principal indices are listed lowest first, and the birefringence is their spread.", "Tensors have x along a and y in the plane of a and b, and a Born tensor is that of the atom at its site's listed position, with a row for each direction of the field. An element's sites are numbered in the structure's order.", "The listed frequencies are harmonic, at Γ and transverse, with each degenerate set given once. Stability away from Γ wasn't calculated.", "The remaining notes are on the crystal's structure and ground state.", "In our tests on compounds of Rh, Ir, Pd, Pt or Au with oxygen or a halogen, the gap in r²SCAN was typically 30 to 50% narrower than HSE06's, which may itself be too wide."], "caution": "Some of these results are doubtful; see the notes after them.", "structure": {"cell": {"a": 6.118, "c": 15.475}, "sites": [["Ca", "6c", 0, 0, 0.3531], ["Pd", "9d", 0.5, 0, 0.5], ["O", "6c", 0, 0, 0.103], ["O", "18h", 0.1499, 0.8501, 0.2375]], "relaxed_in": "r²SCAN", "starting_structure": "a guess, made by putting other elements into another crystal's structure, and relaxing or resizing it with learned potentials"}, "values": {"static_permittivity": 10.6, "electronic_permittivity": 6.23, "ionic_permittivity": 4.35, "refractive_index": 2.5, "principal_refractive_indices": [2.052, 2.69, 2.69], "birefringence": 0.638, "reflectance_below_the_gap": 0.183, "electronic_polarisability_Å3_per_formula_unit": 25.4, "static_permittivity_tensor": [[11.7, 0, 0], [0, 11.7, 0], [0, 0, 8.27]], "electronic_permittivity_tensor": [[7.24, 0, 0], [0, 7.24, 0], [0, 0, 4.21]], "born_charges_e": [{"site": "Ca", "mean": 2.57, "tensor": [[2.07, 0, 0], [0, 2.07, 0], [0, 0, 3.59]]}, {"site": "Pd", "mean": 3.25, "tensor": [[2.87, 0, 0], [0, 5.77, 1.24], [0, 0.66, 1.12]]}, {"site": "O1", "mean": -1.84, "tensor": [[-2.53, 0, 0], [0, -2.53, 0], [0, 0, -0.45]]}, {"site": "O2", "mean": -1.87, "tensor": [[-1.59, -0.73, -0.4], [-0.73, -2.42, 0.23], [-0.5, 0.29, -1.61]]}], "infrared_active_frequencies_cm-1": [191, 216, 253, 305, 355, 392, 450, 487, 503, 564, 588, 603], "permittivity_that_each_adds": [0.26, 0.05, 0.95, 0.21, 0.07, 0.04, 0.07, 0.09, 2.12, 0.02, 0.22, 0.24], "other_optical_frequencies_cm-1": [166, 214, 256, 287, 414, 450, 479, 480, 502, 522, 573, 615], "highest_polar_longitudinal_frequency_cm-1": 665}, "ground_state": {"method": "r²SCAN", "program": "dft", "energy_above_hull_meV_per_atom": 0, "magnetic_order": "none"}, "notes_on_the_results": {"notes": ["The k-mesh may be coarse for the vibrations. It wasn't refined further, since a small error in their forces would change the static permittivity by under 4%.", "The least direct gap is only 1.30 eV in r²SCAN, whose gaps are usually too narrow, so the electronic permittivity and the figures that grow with it may be too large. In our tests r²SCAN's ε∞ was 7% above measurement in GaAs, but 29% in Cu₂O, whose band edge has d states.", "Of the 4.35 that the ions add to the mean permittivity, 2.12 comes from the vibration at 503 cm⁻¹ (kinetic energy 80% O and 20% Pd) and 0.95 from that at 253 cm⁻¹ (78% Ca and 18% Pd). The lowest vibration that adds 0.1 or more is at 191 cm⁻¹ (50% Pd, 35% Ca and 15% O), and adds 0.26. The polar vibrations' mean frequency, weighted by what each adds and taken over inverse squares, is 345 cm⁻¹.", "The lowest optical vibration's kinetic energy is 78% Pd and 22% O, and the highest one's 99% O.", "The structure's symmetry forbids piezoelectricity.", "The remaining notes are on the crystal's structure and ground state.", "Learned potentials relaxed some other structures of this formula and put them higher, and DFT didn't calculate them, so one may still be lower."]}, "run_times": {"this_property": ["r²SCAN DFPT Γ-point phonons, permittivity and Born charges with their ground state (13 atoms, 5×5×5 k-mesh, further k-points of its own for the field's response): 39 s on 16 vCPUs (Intel Xeon)."]}}